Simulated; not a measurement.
{"formula": "Mg3Pd2In4", "space_group": "C2/m", "property": "relaxed structure and formation energy", "method": {"name": "r²SCAN", "program": "dft", "known_error": "On alloys and other crystals with few anions or none in our tests, it missed measured formation enthalpies by 0.05 eV per atom and volumes by 1.5% on average. Its competing phases and elements may have used any of our builds. Put on one zero, their energies agreed within 0.13 meV per atom in nine of ten, but about one magnetic run in fifty ended in another state."}, "notes": ["A learned potential took the relaxation's first steps, and DFT finished it. No distortion of lower symmetry was looked for, except any that an order of spins or orbitals brings, so the crystal may be unstable against one.", "The hull is built from a list of measured and predicted phases of these elements, in the same method. Most of those were relaxed by a learned potential and then loosely by DFT, which in a few left the potential's cell as it was.", "In our tests the cohesive energies of 22 transition metals missed by 0.4 eV per atom on average, and a compound carries its elements' errors in proportion.", "The states at the Fermi level are averaged over about 0.1 eV.", "A label such as Mg1 counts that element's sites, in the structure's order.", "The formation energy is relative to hcp Mg, fcc Pd (ferromagnetic in r²SCAN, unlike the real metal; the moments lower that metal by about 10 meV per Pd atom) and tetragonal In.", "Our list of phases has no other structure of this formula, so none was compared."], "values": {"formation_energy_eV_per_atom": -0.351, "energy_above_hull_meV_per_atom": 61, "cohesive_energy_eV_per_atom": 2.9, "band_gap_eV": 0.0, "states_at_fermi_level_per_eV_per_atom": 0.33, "unenhanced_sommerfeld_coefficient_mJ_per_K2_per_mol_of_atoms": 0.78, "density_g_per_cm3": 6.49, "volume_Å3_per_atom": 21.19, "magnetic_order": "none", "dimensions_of_bonding": 3, "is_polar": false, "nearest_neighbours_Å": {"Pd–In": 2.73, "Mg–Pd": 2.86}, "neighbours": {"Mg1": "4 Pd at 2.86 Å, 6 In (2 at 2.91 and 4 at 3.07 Å) and 2 Mg at 3.02 Å", "Mg2": "3 Pd (2 at 2.88 and 1 at 3.16 Å), 7 In at 2.93 to 3.36 Å and 2 Mg at 3.02 and 3.16 Å", "Pd": "5 In at 2.73 to 2.91 Å and 5 Mg (2 at 2.86, 2 at 2.88 and 1 at 3.16 Å)", "In1": "3 Pd (2 at 2.73 and 1 at 2.91 Å), 3 In (1 at 2.89 and 2 at 3.48 Å) and 4 Mg (1 at 2.91, 2 at 2.93 and 1 at 3.15 Å)", "In2": "2 Pd at 2.76 and 2.84 Å, 3 In (1 at 2.89 and 2 at 3.48 Å) and 6 Mg (2 at 3.07, 2 at 3.30 and 2 at 3.36 Å)"}, "shortest_distances_of_other_pairs_Å": {"Pd–Pd": 3.64}, "lowest_mixture_of_other_formulas": [{"formula": "Mg5Pd2In4", "space_group": "Pbam", "share_of_atoms": 0.708, "formation_energy_eV_per_atom": -0.38, "structure_is_from": "Alexandria"}, {"formula": "Pd3In7", "space_group": "Im-3m", "share_of_atoms": 0.234, "formation_energy_eV_per_atom": -0.458, "structure_is_from": "the Materials Project"}, {"formula": "MgPd2In2", "space_group": "P-3m1", "share_of_atoms": 0.059, "formation_energy_eV_per_atom": -0.617, "structure_is_from": "Alexandria"}], "energy_above_that_mixture_meV_per_atom": 61}, "structure": {"cell": {"a": 13.83, "b": 4.421, "c": 7.094, "beta": 118.46}, "sites": [["Mg", "2a", 0, 0, 0], ["Mg", "4i", 0.1102, 0, 0.7209], ["Pd", "4i", 0.3691, 0, 0.0022], ["In", "4i", 0.2397, 0, 0.2266], ["In", "4i", 0.42, 0, 0.6594]], "relaxed_in": "r²SCAN", "before_relaxation": {"source": "a calculated one from the Alexandria database", "space_group": "C2/m", "cell": {"a": 14.331, "b": 4.329, "c": 7.027, "beta": 116.17}, "sites": [["Mg", "2a", 0, 0, 0], ["Mg", "4i", 0.1008, 0, 0.7008], ["Pd", "4i", 0.3882, 0, 0.0261], ["In", "4i", 0.2356, 0, 0.1949], ["In", "4i", 0.4069, 0, 0.6393]]}}, "notes_on_the_results": {"notes": ["No moments survive from a start with parallel spins."]}, "run_times": {"relaxation_and_ground_state": ["The learned potential PET-MAD, first guess at the structure, which DFT may not use (9 atoms): 16 s on 4 vCPUs (AMD EPYC).", "r²SCAN single point, 2 runs (9 atoms): 16 s (200 k-points, light settings) and 26 s (48 k-points, spin-polarised) on 4 vCPUs (Intel Xeon).", "r²SCAN single point, 2 runs (9 atoms): 11 s (200 k-points, spin-polarised, light settings) and 19 s (480 k-points) on 16 vCPUs (Intel Xeon).", "r²SCAN relaxation, 2 runs (9 atoms): 23 s (192 k-points, 10 steps) and 48 s (480 k-points, 5 steps) on 16 vCPUs (Intel Xeon).", "r²SCAN single point with band energies (9 atoms, 240 k-points, bands at 368 k-points): 24 s on 16 vCPUs (Intel Xeon).", "Together these used 37 vCPU-minutes."]}}